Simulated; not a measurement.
{"formula": "LiPbWF8", "space_group": "I-4", "property": "effective masses", "method": {"name": "r²SCAN+U without spin–orbit coupling or phonons, as the bare bands' conductivity masses, averaged over each edge's carriers at 300 K", "program": "The DFT code and BoltzTraP2 26.3.1"}, "notes": ["A carrier's mass is the harmonic mean over directions.", "The distance to the next band is the least at one k-point, among the states within 0.1 eV of the edge.", "A density-of-states mass is that of one band with both spins which would hold as many carriers.", "Spin–orbit coupling on its heavy atoms can change the masses markedly.", "The moments are held in their order, which a real crystal may have lost at 300 K. Another order, even of nearly the same energy, can halve or double a heavy mass.", "Values are capped at 50 mₑ. A heavier mass is only rough, and the interpolation's noise can make it far too light.", "These masses can depend strongly on the U, and with the same U two codes differed by a quarter in one of our tests. Real carriers in such a crystal may hop as small polarons, which are left out.", "Coordinates of k are in the reciprocal axes of the conventional cell.", "The remaining notes are on the crystal's structure and ground state.", "The gap in r²SCAN+U may be too narrow, but a U on Mo or W can also open a gap in a crystal that is really a metal.", "The magnetic orders were compared without spin–orbit coupling, which is strong on W, and can change which is lowest.", "r²SCAN+U can choose the wrong magnetic order, or give one to a crystal that really has none.", "A U can give moments to a compound with one d electron that really has none, as it does the metal SrVO₃, and VO₂, whose ions really pair."], "caution": "Some of these results are doubtful; see the notes after them.", "structure": {"cell": {"a": 5.104, "c": 11.41}, "sites": [["Li", "2a", 0, 0, 0], ["Pb", "2c", 0, 0.5, 0.25], ["W", "2b", 0, 0, 0.5], ["F", "8g", 0.132, 0.1955, 0.6375], ["F", "8g", 0.1906, 0.7124, 0.0607]], "relaxed_in": "r²SCAN+U (U = 3 eV on W)", "starting_structure": "a calculated one, made by putting other elements into a structure from the Materials Project or the Crystallography Open Database and relaxing it with the learned potential PET-OMat"}, "values": {"electron_mass_mₑ": 3.2, "electron_masses_by_direction_mₑ": {"in the ab plane": 2.2, "along c": "over 50"}, "electron_density_of_states_mass_mₑ": 3.9, "effective_density_of_conduction_states_at_300_K_per_cm3": 1.9e+20, "conduction_bottom_at": "zone-boundary point k = (0.5, 0.5, 0)", "distance_to_the_next_conduction_band_of_its_spin_eV": 1.23, "distance_to_the_conduction_bottom_of_the_other_spin_eV": 0.49, "hole_mass_mₑ": 3.0, "hole_masses_by_direction_mₑ": {"in the ab plane": 8.5, "along c": 1.3}, "hole_density_of_states_mass_mₑ": 2.5, "effective_density_of_valence_states_at_300_K_per_cm3": 9.9e+19, "valence_top_at": "zone-boundary point k = (0, 0, 1)", "distance_to_the_next_valence_band_of_its_spin_eV": 1.8, "distance_to_the_valence_top_of_the_other_spin_eV": 1.71}, "ground_state": {"method": "r²SCAN+U", "program": "dft", "energy_above_hull_meV_per_atom": 21, "magnetic_order": "ferromagnetic", "kind_of_order_is_decided_in_this_method": false}, "notes_on_the_results": {"notes": ["Electrons, whose edge lies at the zone-boundary point k = (0.5, 0.5, 0): 2.16 mₑ in the ab plane and 820 along c, with a harmonic mean of 3.24. Their density-of-states mass, that of one band with both spins which would hold as many carriers as all their valleys do, is 3.89 mₑ. At the edge's own wavevector, the next band of its spin lies 1.45 eV higher. Among the states within 0.1 eV of the edge, that vertical distance falls to about 1.23 eV. The other spin's edge lies about 0.49 eV higher.", "The remaining notes are on the crystal's structure and ground state.", "The magnetic order is undecided, since the lowest states are too close to rank with confidence.", "The gap depends on the order: in r²SCAN+U and on the same k-points, another state, with opposed spins and no net moment, has a gap that is 0.17 eV wider."], "on_the_method": {"known_error": "We have no test on magnets or on bands as narrow as its electrons' and holes', whose masses depend strongly on the functional and the U, and whose real carriers often hop as small polarons."}}, "run_times": {"this_property": ["r²SCAN+U single point with band energies, 5 runs (11 atoms, 256 k-points, spin-polarised): from 28 s (bands at 67 k-points) to 62 s (bands at 320 k-points) on 16 vCPUs (Intel Xeon), summing to 3.5 min.", "BoltzTraP2, band interpolation and Boltzmann transport (11 atoms, 3 bands, 400 irreducible k-points): 4 s on 4 vCPUs (AMD EPYC).", "Together these used 55 vCPU-minutes."]}}